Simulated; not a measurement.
{"formula": "Rb3PbSn2Cl9", "space_group": "P-3m1", "property": "Mössbauer parameters", "of": {"nucleus": "119Sn"}, "method": {"name": "r²SCAN+rVV10", "program": "dft", "known_error": "In our tests its isomer shifts missed 27 measured ones by 0.12 mm/s on average, and its splittings were typically a quarter off, and too large for tin(II)."}, "notes": ["The parameters are for atoms at rest. Velocities are for the γ ray of 23.87 keV. The splitting has the sign of eQVzz, for the excited level's tabulated quadrupole moment Q of −132 mb (Stone, IAEA, INDC(NDS)-0833, 2021).", "The isomer shift is against CaSnO₃ or SnO₂, from the density at the nucleus by a straight line that is fitted to the measured shifts of 27 sites. How well it ranks similar crystals hasn't been tested.", "Spin–orbit coupling is left out, which can move the gradients at and beside Pb and Sn. In our tests it moved some heavy elements' by next to nothing, and Bi's in Bi₂Se₃ by over half.", "The remaining notes are on the crystal's structure and ground state.", "Without spin–orbit coupling, the gap in r²SCAN+rVV10 of a compound of Pb, Bi or Po can be far wider than the real one, as it is in PbTe and Bi₂Te₃.", "With spin–orbit coupling a gap in r²SCAN+rVV10 is usually too narrow, so it needn't be nearer the real one than the gap without."], "values": {"sites": {"Sn": {"isomer_shift_mm_per_s": 4.23, "quadrupole_splitting_mm_per_s": -0.02, "Vzz_1e21_V_per_m2": 0.29, "asymmetry": 0, "Vzz_axis": "along c"}}}, "structure": {"cell": {"a": 7.767, "c": 9.809}, "sites": [["Rb", "1a", 0, 0, 0], ["Rb", "2d", "1/3", "2/3", 0.2811], ["Pb", "1b", 0, 0, 0.5], ["Sn", "2d", "1/3", "2/3", 0.831], ["Cl", "3e", 0.5, 0, 0], ["Cl", "6i", 0.1637, 0.8363, 0.6796]], "relaxed_in": "r²SCAN+rVV10", "starting_structure": "a calculated one from the Alexandria database"}, "ground_state": {"method": "r²SCAN+rVV10", "program": "dft", "energy_above_hull_meV_per_atom": 80, "magnetic_order": "none"}, "notes_on_the_results": {"notes": ["By Löwdin's projections, Sn's valence shell holds 1.90 s and 1.42 p electrons, of which the p orbital along the axis of Vzz holds 0.47 electrons, and the two across it 0.48 each on average. These counts move charge from anions to cations, so they compare only between sites with like neighbours, and to about 0.03 electron. In our tests an imbalance of under 0.2 electron followed the gradient poorly. In a few test crystals an s electron was worth about +3.6 mm/s of shift, and a p electron −0.4."]}, "run_times": {"this_property": ["r²SCAN+rVV10 single point with electric field gradients (15 atoms, 100 k-points): 34 s on 4 vCPUs (Intel Xeon).", "r²SCAN+rVV10 single point (15 atoms, 100 k-points): 44 s on 4 vCPUs (Intel Xeon).", "Together these used 5.2 vCPU-minutes."]}}